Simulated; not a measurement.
{"title": "GeCl₂ leaving (*Ge)₂(*SiCl)GeCl, with its neighbour's Cl, on Si₀.₅Ge₀.₅(100)-(2×1), with one Cl on each dimer atom, at site 3", "sort": "elimination of a divalent product", "process": "chemical etching, by neutral molecules or atoms in a vacuum, with no ions, light or solvent", "equation": "(*Ge)₂(*SiCl)GeCl → the surface without it + GeCl₂(g)", "notation": "A star marks an atom that is bound to the rest of the solid, a dot a dangling bond, and (g) one molecule or atom in the gas.", "surface": "Si₀.₅Ge₀.₅(100)-(2×1), with one Cl on each dimer atom.", "series": [{"series": "A surface atom takes its neighbour's end group and leaves with two (the atom's end groups: Cl; the atom's bonds to the solid: 3; the group that moves: Cl)", "what_changes": "the surface and its site", "here": "Si₀.₅Ge₀.₅(100)-(2×1), with one Cl on each dimer atom; site 3; (*Ge)₂(*SiCl)GeCl"}, {"series": "A surface atom takes its neighbour's end group and leaves with two (the surface: Si₀.₅Ge₀.₅(100)-(2×1), with one X on each dimer atom; the site: atom 52, (*Ge)₂(*SiX)GeX; the atom's end groups: X; the atom's bonds to the solid: 3; the group that moves: X)", "what_changes": "the halogen X", "here": "Cl"}], "method": {"slab": "The slab was cut from the bulk crystal, with 7 atomic layers and an H-capped back. The lowest 2 layers and their H are held. For this record DFT relaxed all but the 32 held atoms of the slab's 80 (Ge₂₈Si₂₈H₁₆Cl₈), in a periodic cell of 11.07 by 11.07 Å at 90° (1.22 nm²) that is 27.5 Å high.", "dft": "Plane-wave PAW DFT, with a cutoff of 510 eV (around which the plane waves fade out), a 2×2 mesh of k-points shifted from Γ by 0.5 and 0.5 of a step, Gaussian smearing of 0.01 eV and a dipole correction. Each gas is one molecule in a box, at the same cutoff. Structures were converged on r²SCAN+rVV10's own forces, to 0.03 eV/Å unless a doubt says otherwise, by our optimiser, in which a learned potential only chooses the next point. Each energy is then a single point with a search for lower electronic states, magnetic ones included. The values in HSE06-D3(BJ), rev-vdW-DF2 and RPBE are such single points on r²SCAN+rVV10's structures, and not those methods' own minima or saddles. RPBE has no dispersion term, so can put a state that dispersion binds, as it does a large adsorbed molecule, far too high.", "search": "Paths were searched with the potential PET-MAD (PET-MAD-S 1.6, learned from r²SCAN without spin), with D3(BJ) added. From 3 choices of reacting atoms it relaxed 96 poses with the bonds half made, tried to climb from 6 of them to saddles, and drove the bonds from 10 other starts, and found 8 paths, repeats included. The choices were of these sorts: directly; with the two other neighbours drawn together; with the giver drawn towards the vacancy. 6 of the lowest paths were then tried in DFT. The record gives the lowest, preferring those without side reactions. A lower path, or another reaction altogether, may exist. Beside those counts, a second search from 24 new starts, with another learned potential, offered DFT two further paths. The lowest product was also sought by a second search, from new starts.", "zero_point_terms": "They are harmonic, from the vibrations of 14 atoms at and around the reacting bonds, with all the others held."}, "known_errors": ["Against seven measured activation energies of eliminations from silanes, halodisilanes and germanes in the gas, r²SCAN+rVV10 with zero-point terms was off by 0.18 eV on average (8%), and missed our mark on the changes between like reactions (0.28 eV off, or about 100% of their mean size). On those molecules ωB97M-V (7%) and CCSD(T) (5%) met our marks. Taking SiF₂, SiCl₂, GeCl₂ or GeBr₂ out of a whole dimer on a perfect (100) terrace needed about twice the energy that their measured desorption temperatures imply (2.1 eV or 93% more, for an assumed prefactor of 10¹⁴ per second), which missed our mark, so a real face probably loses them by another route.", "In a random 44 steps with a whole barrier, a harder search from another seed moved that by a mean 0.04 eV (3%), and lowered no highest saddle by over 0.05 eV, but in two it found only a barrier 0.3 or 0.5 eV (5 or 48%) higher. Of eight with a partial or stray path, it lowered one by 1.05 eV (75% of those barriers' mean). Of 11 with no barrier, it gave a saddle in one. ", "Energies are electronic ones, extrapolated to no smearing, with no zero-point, thermal or entropy terms and no spin–orbit coupling. They hold for this slab and coverage, and the slab's size wasn't varied for this case."], "doubts": ["This takes an atom from a perfect terrace, and leaves its neighbour stranded beside the vacancy. On a real face that neighbour can move away, and atoms at steps and defects can leave first, which weren't calculated.", "The alloy is one random arrangement, with each layer half Ge and every dimer Si–Ge, whereas Ge gathers at a real face."], "reacting_bonds": {"mechanism_searched": "The reacting Ge atom takes Cl from a neighbour to which it's bonded, and parts from all three of its neighbours.", "site_and_mechanism": "with the giver drawn towards the vacancy", "bonds_to_form": ["Ge52–Cl73"], "bonds_to_break": ["Si49–Cl73", "Ge52–Ge44", "Ge52–Ge45", "Ge52–Si49"], "pairs_that_the_search_drew_together": ["Si49–Ge44", "Si49–Ge45"]}, "outcome": "No saddle was found. The atoms were dragged into the product's bonding, and fell out of it when they were let go. So as far as it was followed, the step needs only the rise to the products apart. The rest of the way to the gas wasn't calculated.", "values": [{"quantity": "rise with no saddle", "definition": "The energy of the products apart less that of the surface before the step. r²SCAN+rVV10 found no saddle on the way. The other methods didn't test for one.", "eV": {"r²SCAN+rVV10": 4.74, "HSE06-D3(BJ)": 4.97, "rev-vdW-DF2": 3.8, "RPBE": 2.92}, "agreement": "The slab's 3 methods with dispersion span 1.17 eV, or 25% of r²SCAN+rVV10's value.", "zero_point_term_to_add_eV": {"r²SCAN+rVV10": -0.11}}, {"quantity": "reaction energy", "definition": "The energy of the products apart less that of the surface before the step. It's negative where the step releases energy. The surface after is the lowest of 3 relaxed forms.", "eV": {"r²SCAN+rVV10": 4.74, "HSE06-D3(BJ)": 4.97, "rev-vdW-DF2": 3.8, "RPBE": 2.92}, "agreement": "The slab's 3 methods with dispersion agree on the sign, and span 1.17 eV, or 25% of r²SCAN+rVV10's value. RPBE, without dispersion, has the same sign as r²SCAN+rVV10.", "zero_point_term_to_add_eV": {"r²SCAN+rVV10": -0.11}}], "notes": ["A separate search over sites and conformers found no product of this equation alone that lies more than 0.05 eV below this path's."], "states": {"about": "All of these are r²SCAN+rVV10's, unless a key names another method. An atom's number is its place in the cell, and a bonded neighbour is any atom within about 1.3 times the sum of the covalent radii, which at a saddle can be a mere contact. Energies count from the surface before the step, with any arriving gas far away. Bader's charges are left out where their basins were doubtful, and on a slab with covalent bonds between like atoms, where their signs can mislead. Löwdin's are on another scale, and are too positive by the electrons that their orbitals miss, as their mean shows. A slab's gap and edges are those of the whole thin slab at its k-points, surface states and underside included, so they aren't the material's own. Those points omit Γ, so they can overstate even the slab's gap, and serve only to compare states. Where a molecule has no bound empty level, its LUMO is a state of its box. The dipole is the whole cell's, and is positive where its positive end is on top.", "in_order": [{"state": "the surface before the step", "is": "a minimum", "energy_eV": 0.0, "lengths_Å": {"Ge52–Cl73": 3.71, "Si49–Cl73": 2.05, "Ge52–Ge44": 2.44, "Ge52–Ge45": 2.45, "Ge52–Si49": 2.47, "Si49–Ge44": 3.95, "Si49–Ge45": 3.92}, "bonded_neighbours_Å": {"Ge44": "Si51 2.39, Ge36 2.44, Ge52 2.44, Ge39 2.45", "Ge45": "Si53 2.39, Si37 2.41, Si40 2.43, Ge52 2.45", "Si49": "Cl73 2.05, Si42 2.36, Ge41 2.39, Ge52 2.47", "Ge52": "Cl76 2.16, Ge44 2.44, Ge45 2.45, Si49 2.47", "Cl73": "Si49 2.05"}, "loewdin_charges_e": {"Ge44": -0.04, "Ge45": -0.09, "Si49": 0.42, "Ge52": 0.29, "Cl73": -0.17, "mean of all atoms": 0.04}, "gap_eV": {"r²SCAN+rVV10": 1.48, "HSE06-D3(BJ)": 1.89}, "band_edges_from_the_vacuum_eV": {"r²SCAN+rVV10": {"highest_filled": -6.31, "lowest_empty": -4.83}, "HSE06-D3(BJ)": {"highest_filled": -6.61, "lowest_empty": -4.71}}, "dipole_e_Å": -0.9}, {"state": "the path's start", "is": "a minimum", "energy_eV": 0.0, "lengths_Å": {"Ge52–Cl73": 3.71, "Si49–Cl73": 2.05, "Ge52–Ge44": 2.44, "Ge52–Ge45": 2.45, "Ge52–Si49": 2.47, "Si49–Ge44": 3.95, "Si49–Ge45": 3.93}}, {"state": "the path's end", "is": "no minimum, but the point to which the atoms were dragged", "energy_eV": 4.12, "lengths_Å": {"Ge52–Cl73": 2.32, "Si49–Cl73": 2.76, "Ge52–Ge44": 3.94, "Ge52–Ge45": 3.71, "Ge52–Si49": 3.7, "Si49–Ge44": 2.66, "Si49–Ge45": 2.72}, "other_bonds_since_the_reactants": "Ge36–Si49 formed"}, {"state": "the surface after the step", "is": "a minimum", "lengths_Å": {"Si49–Ge44": 3.63, "Si49–Ge45": 3.59}, "bonded_neighbours_Å": {"Ge44": "Ge36 2.44, Ge39 2.47, Si51 2.51", "Ge45": "Si37 2.42, Si40 2.46, Si53 2.49", "Si49": "Si42 2.37, Ge41 2.40"}, "loewdin_charges_e": {"Ge44": 0.0, "Ge45": -0.06, "Si49": 0.16, "mean of all atoms": 0.04}, "gap_eV": {"r²SCAN+rVV10": 0.52, "HSE06-D3(BJ)": 0.83}, "band_edges_from_the_vacuum_eV": {"r²SCAN+rVV10": {"highest_filled": -6.19, "lowest_empty": -5.67}, "HSE06-D3(BJ)": {"highest_filled": -6.42, "lowest_empty": -5.59}}, "dipole_e_Å": -0.83}, {"state": "the leaving gas", "is": "a molecule of GeCl₂", "lengths_Å": {"Ge52–Cl73": 2.18}, "bonded_neighbours_Å": {"Ge52": "Cl76 2.18, Cl73 2.18", "Cl73": "Ge52 2.18"}, "loewdin_charges_e": {"Ge52": 0.61, "Cl73": -0.23, "mean of all atoms": 0.05}, "homo_lumo_gap_eV": {"r²SCAN+rVV10": 3.62, "HSE06-D3(BJ)": 4.37}}]}, "structures": {"about": "Positions in Å of the reacting groups and the atoms that hold them, with the vacuum along +z. The minima and saddles are r²SCAN+rVV10's. The slab is periodic in its plane, so two bonded atoms may be printed a cell apart.", "the path's start": "Ge36 5.54 2.77 12.37; Si37 8.28 5.54 12.37; Ge39 8.34 -0.01 12.61; Si40 11.10 2.77 12.57; Ge41 4.22 4.10 13.93; Si42 6.97 6.85 13.85; Ge44 6.83 1.42 13.92; Ge45 9.65 4.23 13.86; Si49 6.04 5.09 15.12; Si51 5.02 0.45 15.13; Ge52 7.76 3.33 15.13; Si53 10.55 6.03 15.15; Cl73 5.56 5.62 17.04; Cl76 8.27 2.85 17.17", "the surface after the step": "Ge36 5.61 2.83 12.40; Si37 8.23 5.48 12.40; Ge39 8.37 0.00 12.62; Si40 11.08 2.73 12.57; Ge41 4.26 4.23 13.96; Si42 6.87 6.80 13.84; Ge44 7.13 1.68 13.93; Ge45 9.39 3.95 13.88; Si49 6.20 4.96 15.17; Si51 5.19 0.61 15.10; Si53 10.38 5.86 15.13"}, "run_times": ["search for the step's paths with the learned potential PET-MAD and D3(BJ) (80 atoms): 1,797 s on 16 vCPUs (AMD EPYC).", "starts for a second search with the learned potential PET-MAD and D3(BJ) (80 atoms): 176 s on 8 vCPUs (AMD EPYC).", "searches for saddles and their ends with a learned potential, and not DFT (80 atoms): 67 s on one shared H100.", "single points on a second search's paths with the learned potential PET-MAD and D3(BJ) (80 atoms): 62 s on 4 vCPUs (AMD EPYC).", "r²SCAN+rVV10 relaxation, with the learned potential PET-MAD choosing the steps, 6 runs (77 to 80 atoms): 42 to 315 s each on 16 vCPUs (AMD EPYC, Intel Xeon).", "r²SCAN+rVV10 single point, with a search for lower electronic states, 9 runs (77 to 80 atoms): 100 to 866 s each on 16 vCPUs (AMD EPYC, AMD EPYC 9755, Intel Xeon).", "r²SCAN+rVV10 search for saddles and their ends in the DFT code, with the learned potential PET-MAD choosing the steps (80 atoms): 15,661 s on 16 vCPUs (AMD EPYC).", "search for the lowest product with the learned potential PET-MAD and D3(BJ) (80 atoms): 103 s on 16 vCPUs (Intel Xeon).", "first guesses at the step's saddles with the learned potential PET-MAD and D3(BJ) (80 atoms): 219 s on 16 vCPUs (AMD EPYC).", "relaxations with a learned potential, and not DFT (77 atoms): 14 s on one shared H100.", "checks of the proposed structures with the learned potential PET-MAD and D3(BJ) (80 atoms): 18 s on 8 vCPUs (AMD EPYC).", "r²SCAN+rVV10 relaxation of a molecule in the DFT code, with the learned potential PET-MAD choosing the steps (3 atoms): 21 s on 8 vCPUs (AMD EPYC).", "r²SCAN+rVV10 single point of a molecule in the DFT code, with a search for lower electronic states (3 atoms): 16 s on 8 vCPUs (AMD EPYC).", "rev-vdW-DF2 single point of a molecule in the DFT code, with a search for lower electronic states (3 atoms): 16 s on 8 vCPUs (AMD EPYC).", "RPBE single point of a molecule in the DFT code, with a search for lower electronic states (3 atoms): 9 s on 8 vCPUs (AMD EPYC).", "HSE06-D3(BJ) single point of a molecule in the DFT code, with a search for lower electronic states (3 atoms): 17 s on 8 vCPUs (AMD EPYC).", "rev-vdW-DF2 single point, with a search for lower electronic states, 2 runs (77 to 80 atoms): 73 to 143 s each on 16 vCPUs (AMD EPYC, Intel Xeon).", "RPBE single point, with a search for lower electronic states, 2 runs (77 to 80 atoms): 45 to 97 s each on 16 vCPUs (AMD EPYC).", "HSE06-D3(BJ) single point, with a search for lower electronic states (80 atoms): 18 s on one H200.", "HSE06-D3(BJ) single point, with a search for lower electronic states (77 atoms): 19 s on one H100.", "r²SCAN+rVV10 force constants by finite differences in the DFT code, 2 runs (77 to 80 atoms): 657 to 1,533 s each on 16 vCPUs (AMD EPYC, Intel Xeon 6975P-C).", "r²SCAN+rVV10 force constants by finite differences in the DFT code (3 atoms): 45 s on 8 vCPUs (AMD EPYC)."]}